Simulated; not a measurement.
{"formula": "Y2CuZn", "space_group": "Fm-3m", "property": "optical response and colour of a metal", "method": {"name": "r²SCAN", "program": "dft", "known_error": "In our tests on 21 metals, its reflectance near 633 nm missed the measured one by 4 percentage points in the median, but by 19 to 28 in copper, TiN and AuAl₂, and in an earlier test by 38 in VN."}, "notes": ["The spectrum is that of independent particles, without local fields or spin–orbit coupling. The free electrons' damping isn't calculated, but taken as 0.1 eV. The transitions between bands are smeared by 0.1 eV, and their lifetimes, which would smooth peaks and dips, are left out.", "A reflectance is a flat surface's at normal incidence, and the colour is that of its mirror reflection in daylight. They and ε are means over polarisations. The film is free-standing and has that mean ε, and the sunlight is AM1.5G. The sphere is far smaller than the wavelength, and a value for a range is a mean over photon energy. The dip is the lowest clear local minimum from 390 to 750 nm, and its place is only rough.", "r²SCAN puts the filled d bands of Cu too high, so any transitions from them begin too low, in a true metal by some tenths of an eV.", "The lowest plasmon is taken as the first energy at which ε₁ rises through zero with an ε₂ under 2, or under 5 if that zero is sharp. The strongest peak of energy loss can lie far higher. Over 8 eV ε₁ often grazes zero, so the plasmon can be many eV wide, and another zero could have counted. Its energy hasn't been tested against measurement."], "values": {"unscreened_plasma_energy_of_free_electrons_eV": 4.43, "lowest_plasmon_eV": 12.26, "interband_onset_eV": null, "reflectance_percent": {"450 nm": 37, "550 nm": 43, "633 nm": 47, "650 nm": 47}, "permittivity_at_633_nm": {"ε1": -1.0, "ε2": 12}, "dip_in_reflectance": {"wavelength_nm": 420, "reflectance_percent": 36}, "interband_ε2": {"0.5 eV": 41, "0.75 eV": 32, "1 eV": 31, "1.25 eV": 15, "1.5 eV": 11, "2 eV": 12, "3 eV": 9.1, "5 eV": 6.2}, "plasmonic_quality_−ε1/ε2_at_633_nm": 0.08, "colour_CIELAB": {"L*": 72, "a*": 0, "b*": 7, "C*": 7}, "sunlight_absorbed_by_an_opaque_piece_percent": 45, "daylight_through_a_10_nm_film_percent": 38, "absorption_of_a_small_sphere_in_water_um2_per_um3": {"400 to 700 nm": 21, "700 to 1350 nm": 8.8}, "mean_interband_ε2_from_800_to_2500_nm": 25}, "structure": {"cell": {"a": 7.032}, "sites": [["Y", "8c", 0.25, 0.25, 0.25], ["Cu", "4a", 0, 0, 0], ["Zn", "4b", 0.5, 0.5, 0.5]], "relaxed_in": "r²SCAN", "starting_structure": "a calculated one from the Materials Project"}, "ground_state": {"method": "r²SCAN", "program": "dft", "energy_above_hull_meV_per_atom": 23, "magnetic_order": "none"}, "notes_on_the_results": {"notes": ["The mean ε₁ first rises through zero at 2.25 eV, but with an ε₂ of 11 that is too damped to count as a plasmon. The lowest zero that is sharp, or has little loss, is the plasmon at 12.26 eV.", "Up to 8 eV, the mean ε₂ of the transitions between bands has a local peak of 13 at 3.5 eV. It is already over 1 at 0.3 eV, the lowest energy that is looked at, so no onset is given. A clear window, in which it stays under 1 just above the plasmon, is looked for only where the plasmon lies under 5 eV.", "Between 0.5 and 5 eV, a small sphere of it in water absorbs with its most prominent peak at 4.20 eV, where its cross-section for each volume is 51 μm² per μm³ and ε is −1.3 + 8.2i. By 5 eV that cross-section has risen further, to 86. The sphere's plasmon needs ε₁ near −3.5 and a small ε₂.", "The remaining notes are on the crystal's structure and ground state.", "Another structure of this formula, one built by analogy with a form of Tb₂CuZn, in space group P4/mmm, lies 9 meV per atom below the crystal."]}, "run_times": {"this_property": ["r²SCAN single point with independent-particle optics (4 atoms, 9×9×9 k-mesh, 63 bands, k·p interpolation between the k-points): 21 s on 4 vCPUs (AMD EPYC)."]}}